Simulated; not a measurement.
{"property": "XPS core-level shifts at a defect", "host": "bulk 2H-WS₂", "formula": "WS2", "space_group": "P6_3/mmc", "defect": "Mo on a site of W next to a vacancy of S", "symbol": "Mo_W–v_S(0)", "charge": 0, "series": ["Core-level shifts of Mo in bulk 2H-WS₂", "Core-level shifts of the host's atoms around a guest on a site of W next to a vacancy of S in bulk 2H-WS₂"], "method": "Every value is calculated by DFT, and not measured, in the plane-wave PAW program VASP 6.6.1. The cell has 120 sites, on the measured lattice (Schutte et al., Journal of Solid State Chemistry, 1987, doi:10.1016/0022-4596(87)90057-0), with one mean-value k-point, a cutoff of 320 eV and the PAW files Mo_sv, S_GW and W_sv. The start is the lowest state of this charge in an earlier search of many sites, shapes and spins, in r²SCAN and HSE06. Its relaxation is in the meta-GGA r²SCAN, as a closed shell. That state's bonds, charges and core levels are used to choose at most three atoms, within 5.5 Å of the defect. On that structure, r²SCAN, the screened hybrid HSE06 and the GGA PBEsol give each one's binding energy as the difference of two total energies (ΔSCF), without and with a whole core hole. Its electron leaves the cell, the valence electrons relax, and the atoms and the other core electrons are held. The hole has no spin, and there is no spin–orbit coupling. Such an energy holds a constant of the PAW file, so only its shift is given, from a reference in the same supercell. Our own code aligns each cell with the perfect one by its far atoms' core levels, and takes out the potential of a charged defect's images, as Kumagai and Oba's point charges (Phys. Rev. B 89, 195205) in the crystal's calculated static permittivity. Bader charges are from critic2, with the smooth valence density summed in the whole density's basins, so they can differ from all-electron ones. The warm-ups start from neutral atoms' density, which in a charged cell draws a harmless warning from VASP's mixer (BRMIX).", "definitions": "A positive shift is to a higher binding energy. It's that between two peaks of one sample, with one Fermi level, in the limit of few defects. A defect that moves the Fermi level also moves all the peaks together, which isn't counted. A charged defect's own potential is counted, with no screening by free carriers or by a nearby defect of the other sign. The initial-state part is from the Kohn–Sham core level in the ground state, and the screening part is the rest, which is negative where the electrons screen the hole better than at the reference. The final state is the one that an SCF with a closed shell reached, and there are no satellites, widths or intensities. Few atoms lie beside a dilute defect, so a shift doesn't show that its peak could be seen. A small v is a vacancy.", "lab_check": "This method missed its lab check, whose mark was a mean miss of 25%. On 36 shifts of a host's atom with one or two known bonds changed, r²SCAN's mean miss was 0.63 eV, or 56% of the measured shifts' mean size (59% in HSE06 and 52% in PBEsol). Of the 34 that were measured at 0.3 eV or more, it gave 33 the right sign and 1 almost no shift, but it gave the smaller shift of Si–H in silicon the wrong sign. All are lines of O, C, Si, Ge or As, so no metal's line was checked, and none was measured at a lone defect in a bulk crystal. They are of the same bond at a surface, at an interface or in a film, where its strain, screening and charge differ. Our shift was too large in 13 of the 14 where our defect was charged (mostly O–H), and too small in 15 of the 22 where it was neutral. On 6 shifts between two forms of a guest, mostly in heavily doped or implanted samples, r²SCAN's mean miss was 2.55 eV (89%), with every sign right. Most of that miss is from two shifts in SiO₂ between forms of opposite charge, which it made about 2.5 times too large.", "known_error": "In our tests in r²SCAN, a cell about twice as large moved 35 shifts at 16 charged defects by a mean 0.02 eV (1.5% of their mean size) and at most 0.08, and 12 shifts at 6 neutral ones by a mean 0.04 eV (6%) and at most 0.15, at a deep defect in silicon. A cutoff of 600 eV with harder PAW files for the light elements moved 20 shifts by a mean 0.01 eV (0.7%). Like atoms' core levels in the perfect cells differ by up to 0.04 eV, and mostly by under 0.01, so a shift of under 0.1 eV means little. Searching 61 defects again, with three times the random moves, found a lower state at 7 of their 183 stable charges (4%).", "notes": ["In our test on one pair of gas molecules, the frozen core of this PAW file for Mo made the Mo 3d shift 7% larger than all-electron ΔSCF's in PySCF.", "In our tests on a few gas molecules, the frozen core of this PAW file for S made S 2p shifts about 6% larger than all-electron ΔSCF's in PySCF."], "lines": [{"line": "Mo 3d", "atom": "Mo1", "which": "the defect's own Mo", "neighbours_in_r²SCAN": "5 S at 2.37 to 2.40 Å and 2 W at 3.03 Å", "Bader_charge_in_r²SCAN_e": 1.08, "against": "the line of Mo_W(0) in the same crystal", "shift_eV": {"r²SCAN": -0.1, "HSE06": -0.07, "PBEsol": -0.1}, "agreement_between_methods": "The three methods agree that it's within 0.1 eV of zero. They span 0.03 eV.", "parts_in_r²SCAN_eV": {"initial_state": -0.02, "screening": -0.08}, "alignment_and_images_included_in_r²SCAN_eV": -0.09, "reference_sites_in_r²SCAN": [{"neighbours": "6 S at 2.40 Å", "Bader_charge_e": 1.22}]}, {"line": "S 2p", "atom": "S2", "which": "the S whose bonds the defect changes most, or one of several such, which is on or near a site of its own, 2.4 Å from the nearest part of the defect", "neighbours_in_r²SCAN": "2 W at 2.36 Å and 1 Mo at 2.37 Å", "Bader_charge_in_r²SCAN_e": -0.67, "against": "the line of S in the perfect crystal", "shift_eV": {"r²SCAN": -0.13, "HSE06": -0.12, "PBEsol": -0.13}, "agreement_between_methods": "The three methods agree on the sign. They span 0.01 eV, or 8% of their mean size.", "parts_in_r²SCAN_eV": {"initial_state": -0.12, "screening": -0.01}, "alignment_and_images_included_in_r²SCAN_eV": -0.09, "reference_sites_in_r²SCAN": [{"neighbours": "3 W at 2.40 Å", "Bader_charge_e": -0.68}]}, {"line": "W 4f", "atom": "W3", "which": "the W whose bonds the defect changes most, or one of several such, which is on or near a site of its own, 2.4 Å from the nearest part of the defect", "neighbours_in_r²SCAN": "5 S at 2.36 to 2.40 Å and 1 Mo at 3.03 Å", "Bader_charge_in_r²SCAN_e": 1.15, "against": "the line of W in the perfect crystal", "shift_eV": {"r²SCAN": -0.09, "HSE06": -0.06, "PBEsol": -0.09}, "agreement_between_methods": "The three methods agree that it's within 0.1 eV of zero. They span 0.03 eV.", "parts_in_r²SCAN_eV": {"initial_state": 0.0, "screening": -0.09}, "alignment_and_images_included_in_r²SCAN_eV": -0.09, "reference_sites_in_r²SCAN": [{"neighbours": "6 S at 2.40 Å", "Bader_charge_e": 1.36}]}], "structure_in_r²SCAN": {"shape": "One Mo lies on a 6-fold site of W, with 5 S at 2.37 to 2.40 Å and 2 W at 3.03 Å. A 3-fold site of S is empty, 2.37 Å from the Mo.", "largest_force_eV_per_Å": 0.02, "triplet_above_the_closed_shell_at_this_structure_and_k_point_eV": 0.85, "nearest_and_most_shifted_atoms": {"columns": "atom, x, y and z (Å from the defect's middle), Bader charge (e), and initial-state shift (eV; Mo 3d, S 2p and W 4f) from its own site in the perfect crystal, or for one of the defect's own atoms from its reference", "rows": ["Mo1 0.759 -0.438 0.801 +1.08 -0.02", "S2 -0.752 0.439 2.404 -0.67 -0.12", "W3 -2.272 -0.430 0.815 +1.15 +0.00", "W4 -0.764 2.187 0.812 +1.17 +0.00", "S5 2.382 0.420 2.333 -0.64 +0.07", "S6 0.834 -2.270 2.335 -0.64 +0.07", "S7 2.320 0.441 -0.795 -0.68 -0.02", "S8 0.781 -2.233 -0.793 -0.68 -0.02", "S9 -2.284 -2.217 -0.784 -0.70 +0.02", "S10 0.776 3.089 -0.790 -0.70 +0.02", "S11 -3.827 0.442 -0.787 -0.70 +0.02", "S12 -2.298 3.098 -0.790 -0.69 +0.02", "W13 -0.747 -3.173 0.774 +1.35 +0.04", "W14 2.374 2.238 0.769 +1.35 +0.04", "W15 3.954 -0.470 0.743 +1.35 -0.01", "W16 2.389 -3.193 0.745 +1.35 -0.01", "S17 -2.334 -2.266 2.342 -0.66 +0.08", "S18 0.797 3.161 2.337 -0.66 +0.08", "S19 -3.896 0.421 2.344 -0.66 +0.09", "S20 -2.310 3.171 2.341 -0.66 +0.09"]}, "references": {"Mo_W(0)": "One Mo lies on a 6-fold site of W, with 6 S at 2.40 Å."}, "primitive_cell_Å": ["3.1530 0.0000 0.0000", "-1.5765 2.7306 0.0000", "0.0000 0.0000 12.3230"], "supercell_matrix": [[0, -4, 0], [1, 0, 1], [-5, -3, 0]], "nearest_image_Å": 12.6}, "run_times": ["r²SCAN relaxation in VASP, with core levels and a triplet's single point, 2 runs (119 to 120 atoms): 360 to 554 s each on 16 vCPUs (AMD EPYC).", "r²SCAN relaxation of the perfect cell in VASP, with core levels (120 atoms): 368 s on 16 vCPUs (AMD EPYC).", "r²SCAN single point in VASP, and its Bader charges in critic2, 3 runs (119 to 120 atoms): 146 to 245 s each on 16 vCPUs (AMD EPYC).", "r²SCAN single points without a core hole and with each, in VASP, from a semilocal warm-up, 4 runs (119 to 120 atoms): 343 to 664 s each on 16 vCPUs (AMD EPYC, Intel Xeon).", "HSE06 single point without a core hole, in VASP, from a semilocal warm-up, 3 runs (119 to 120 atoms): 685 to 1,087 s each on 16 vCPUs (AMD EPYC).", "HSE06 single point with a core hole, in VASP, from a semilocal warm-up, 6 runs (119 to 120 atoms): 889 to 1,067 s each on 16 vCPUs (AMD EPYC, Intel Xeon).", "PBEsol single points without a core hole and with each, in VASP, from a semilocal warm-up, 4 runs (119 to 120 atoms): 160 to 414 s each on 16 vCPUs (AMD EPYC, Intel Xeon).", "PBEsol single point without a core hole, in VASP, from a semilocal warm-up (120 atoms): 90 s on 16 vCPUs (Intel Xeon)."]}